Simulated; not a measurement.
{"formula": "TiGeVO6", "space_group": "P4_2nm", "property": "piezoelectric response", "method": {"name": "r²SCAN+U (U = 1.4 eV on Ti and 1 eV on V), from the Berry phases and stresses of strained cells, the Born charges and the vibrations at Γ, at 0 K", "program": "dft", "known_error": "In our tests of r²SCAN on three crystals like wurtzite, d₃₃ was 2 to 20% from the measured one, and a soft crystal's coefficients, or those whose electrons' and atoms' parts largely cancel, can be much further off; none of those tests was on a magnet."}, "notes": ["The coefficients are the independent ones of one domain, in Voigt's notation, with x along a and y in the plane of a and b. e is for a held strain, and d for a free crystal. Both change sign in the inverted crystal.", "The remaining notes are on the crystal's structure and ground state.", "r²SCAN+U can choose the wrong magnetic order, or give one to a crystal that really has none.", "A U can give moments to a compound with one d electron that really has none, as it does the metal SrVO₃, and VO₂, whose ions really pair."], "caution": "Some of these results are doubtful; see the notes after them.", "structure": {"cell": {"a": 4.486, "c": 8.824}, "sites": [["Ti", "2a", 0, 0, 0], ["Ge", "2a", 0, 0, 0.3387], ["V", "2a", 0, 0, 0.6708], ["O", "4c", 0.1911, 0.1911, 0.5029], ["O", "4c", 0.1986, 0.1986, 0.1783], ["O", "4c", 0.2018, 0.2018, 0.8404]], "relaxed_in": "r²SCAN+U (U = 1.4 eV on Ti and 1 eV on V)", "starting_structure": "a calculated one from the Alexandria database"}, "values": {"largest_longitudinal_e_C_per_m2": null, "largest_longitudinal_d_pC_per_N": null, "largest_shear_d_pC_per_N": null, "size_of_hydrostatic_d_pC_per_N": null, "largest_longitudinal_g_mV_m_per_N": null, "largest_thickness_coupling_k2_percent": null, "largest_shear_thickness_coupling_k2_percent": null, "largest_clamped_film_e31f_C_per_m2": null, "largest_harvesting_figure_GPa": null, "e_C_per_m2": null, "d_pC_per_N": null}, "ground_state": {"method": "r²SCAN+U", "program": "dft", "energy_above_hull_meV_per_atom": 16, "magnetic_order": "antiferromagnetic"}, "notes_on_the_results": {"notes": ["No reliable coefficients were found. With the atoms free, the lowest eigenvalue of the elastic constants, which counts a shear's constant twice, is −525.3 GPa. That rests on the vibration at 6 cm⁻¹, a small error in which would change it greatly, so the calculation can't tell whether the crystal is mechanically stable. The lowest eigenvalue belongs to the strain ε₄, with x along a and y in the plane of a and b. What the strained cells gave in r²SCAN+U follows. Those numbers are for a cell that is held in this shape, and don't count as results. Elastic constants, with the atoms free and no field: C₁₁ = 331, C₁₂ = 205, C₁₃ = 176, C₃₃ = 484, C₄₄ = −263 and C₆₆ = 247 GPa. Piezoelectric stress coefficients, with x along a and y in the plane of a and b: e₁₅ = −279.22, e₃₁ = −0.53 and e₃₃ = −0.98 C/m².", "The lowest vibration at Γ, at 6 cm⁻¹, is too near zero to tell whether the crystal would distort."]}, "run_times": {"this_property": ["r²SCAN+U finite-difference Γ-point phonons with their ground state (18 atoms, 100 k-points, spin-polarised): 7.0 min on 16 vCPUs (AMD EPYC).", "r²SCAN+U single point with Berry-phase polarisation, 27 runs (18 atoms, spin-polarised): from 19 s (196 k-points) to 53 s (256 k-points) on 16 vCPUs (AMD EPYC), summing to 13 min.", "HSE06 single point (18 atoms, 32 k-points, spin-polarised): 1.9 min on 16 vCPUs (AMD EPYC).", "HSE06 DFPT permittivity and Born charges with their ground state (18 atoms, 32 k-points, further k-points of its own for the field's response, spin-polarised): 4.2 min on 32 vCPUs (AMD EPYC).", "Together these used 8.1 vCPU-hours."]}}